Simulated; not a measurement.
{"formula": "Ca2NiRh2", "space_group": "Immm", "property": "electric field gradients and quadrupole couplings", "method": {"name": "r²SCAN", "program": "our DFT code", "known_error": "In our tests on 74 crystals, none a known magnet or with a U, 83 quadrupole couplings lay typically 10% from the measured ones, but small ones can be far off, and in four salts with nearly degenerate d orbitals Fe's Mössbauer splittings were mostly 1.6 to 3 times too large."}, "notes": ["The gradients are for atoms at rest. Vzz is the tensor's principal value of largest size. A coupling is the size of eQVzz/h, for the isotope's tabulated quadrupole moment Q (Stone, IAEA, INDC(NDS)-0833, 2021).", "The gradient at Ni is less sure than the known error says. In our repeats of gradients over 0.3 × 10²¹ V/m² that passed our other checks, our DFT code's and VASP's sizes differed by over a quarter at 17 of 48 sites of Ni and 12 of 44 of Ir, against 4% of all others.", "The gradients are those of the magnetic state, whose order, uneven filling of the orbitals or slight distortion can give a site a gradient or an asymmetry that the structure's symmetry forbids. Where it makes a site's atoms differ, the largest is given. An NQR line leaves out the hyperfine field of that order, which would split it."], "caution": "Some of these results are doubtful; see the notes after them.", "structure": {"cell": {"a": 4.267, "b": 5.11, "c": 8.901}, "sites": [["Ca", "4i", 0, 0, 0.3023], ["Ni", "2b", 0, 0.5, 0.5], ["Rh", "4g", 0, 0.254, 0]], "relaxed_in": "r²SCAN", "starting_structure": "a calculated one from the Alexandria database"}, "values": {"sites": {"Ca": {"Vzz_1e21_V_per_m2": -2.82, "asymmetry": 0.46, "Vzz_axis": "along c", "isotope": "43Ca", "quadrupole_coupling_size_MHz": 2.78, "highest_NQR_line_MHz": 0.583}, "Ni": {"Vzz_1e21_V_per_m2": -3.72, "asymmetry": 0.66, "isotope": "61Ni", "quadrupole_coupling_size_MHz": 14.6, "highest_NQR_line_MHz": 7.79}, "Rh": {"Vzz_1e21_V_per_m2": 3.31, "asymmetry": 0.33}}}, "ground_state": {"method": "r²SCAN", "program": "our DFT code", "energy_above_hull_meV_per_atom": 60, "magnetic_order": "antiferromagnetic", "kind_of_order_is_decided_in_this_method": false}, "notes_on_the_results": {"notes": ["At Ni and Rh, a coarser mesh of k-points may change the gradient by up to a quarter, or by 0.04 × 10²¹ V/m² where it is small.", "The remaining notes are on the crystal's structure and ground state.", "The magnetic order is undecided, since the lowest states are too close to rank with confidence. DFT often gives a metal weak moments that the real one lacks, so this one's may not be real.", "The ground state leaves out spin–orbit coupling, which is strong on Rh, and can change or remove the moments, and with them the order and any gap."]}, "run_times": {"this_property": ["Our DFT code, r²SCAN single point with electric field gradients, 2 runs (10 atoms, spin-polarised): 2.0 min (960 k-points) and 3.1 min (2,268 k-points) on 16 vCPUs (AMD EPYC)."]}}